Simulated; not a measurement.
{"formula": "Ti2GaN", "space_group": "R3m", "property": "plasma frequency and Fermi velocity", "method": {"name": "r²SCAN", "program": "The DFT code and BoltzTraP2 26.3.1", "known_error": "In our tests on 28 metals, its plasma frequencies missed the measured ones by 13% in the median and were mostly too high, most of all in the magnets Fe and FeSn, at 1.7 and 2.6 times the measured."}, "notes": ["BoltzTraP2 interpolated the bands from 438 irreducible k-points. The sums over the Fermi surface are at 300 K, without spin–orbit coupling. The plasma frequency is Drude's, unscreened. All electrons are taken to have one mean free path λ, which isn't calculated. Correlations that make electrons heavier are left out."], "caution": "The crystal's structure or ground state is in some doubt; see the notes after the results.", "values": {"plasma_frequency_eV": 3.77, "rms_fermi_velocity_1e5_m_per_s": 4.07, "resistivity_times_mean_free_path_1e-16_ohm_m2": 14.8, "lowest_plasma_frequency_eV": 2.75, "highest_plasma_frequency_eV": 4.19, "resistivity_times_mean_free_path_along_best_axis_1e-16_ohm_m2": 13.0, "resistivity_times_mean_free_path_along_worst_axis_1e-16_ohm_m2": 20.4}, "structure": {"cell": {"a": 2.984, "c": 20.091}, "sites": [["Ti", "3a", 0, 0, 0], ["Ti", "3a", 0, 0, 0.2178], ["Ga", "3a", 0, 0, 0.4416], ["N", "3a", 0, 0, 0.6099]], "relaxed_in": "r²SCAN", "starting_structure": "a calculated one from the Alexandria database"}, "ground_state": {"method": "r²SCAN", "program": "dft", "energy_above_hull_meV_per_atom": 29, "magnetic_order": "none"}, "notes_on_the_results": {"notes": ["The plasma frequency is 4.19 eV in the ab plane and 2.75 along c, with a root mean square of 3.77. On their own k-mesh, these sums have 0.42 states per eV and atom at the Fermi level.", "The resistivity times λ is 13.0 × 10⁻¹⁶ Ω m² in the ab plane and 20.4 along c, with a harmonic mean of 14.8.", "The remaining notes are on the crystal's structure and ground state.", "The crystal lies 29 meV per atom above another structure of this formula, one from the Materials Project in space group P6_3/mmc."]}, "run_times": {"this_property": ["r²SCAN single point with band energies, 3 runs (4 atoms, 1,024 k-points): from 12 s (bands at 169 k-points) to 14 s (bands at 438 k-points) on 4 vCPUs (AMD EPYC), summing to 38 s.", "BoltzTraP2, band interpolation and Boltzmann transport, 2 runs (4 atoms, 3 bands): 5 s (169 irreducible k-points) and 5 s (438 irreducible k-points) on 4 vCPUs (Intel Xeon).", "Together these used 3.2 vCPU-minutes."]}}